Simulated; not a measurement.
{"material": "amorphous SiO₂/largely crystalline HfO₂ with an oxide layer of 50% W and 50% Zr, at 10.9×10¹⁴ cations/cm²", "family": "thinner and thicker dipole layers between amorphous silica and largely crystalline hafnia", "design": {"dopant": "Zr", "codopant": "W", "share": 50, "cations": 12}, "added_cations_1e14_per_cm2": {"W": 5.44, "Zr": 5.44}, "method": "Learned potentials made this structure. NEP89 quenched the two films, and PET-MAD relaxed them, and then, with every mass set to 25 u, melted the middle of the stack at 5000 K, held it at 3200 K for 4.5 ps, cooled it to 1400 K in 9 ps and then to 100 K, and relaxed it. r²SCAN at 500 eV (PAW, Γ point, dipole correction) then relaxed it for up to 12 steps, towards 0.12 eV/Å. Atoms tagged 0 stayed where the potentials put them, and those tagged 2 moved as one body. The undoped stacks' and crystalline oxides' values were calculated beforehand in the DFT code, with the same PAW files. A threshold shift is the vacuum step of a blank, which is the same stack with a layer of HfO₂, less this stack's. The blank's layer has as many cations as this one. What HSE06 adds to the blank is taken from a blank with eight. No cell was tested for whether bonds still join the silica to the hafnia.", "check_against_measurements": "At this dose the method failed its check. With La, Al and Y, mean shifts from the blank were 0.37 V off, where predicting no shift gives 0.29, though the three came out in the measured order. From the stack with no layer, which wasn't the check's zero, they were 0.20 V off. The measured values were interpolated or scaled from other doses, and the other elements and quantities are unchecked at this one. No measured shift was compared for W. No measured shift was compared for Zr.", "limits": "There is no silicon channel, gate metal or fixed charge, and the layer was put at the interface by hand. The potentials have no explicit long-range electrostatics. PET-MAD's energies favour large dipoles more than r²SCAN's do, so it probably exaggerates differences between layers. The slab's free faces can set its gap. The melt's height is fixed by an assumed volume for each oxide, which the added thickness mostly repeats.", "note": "This is one small glass. Its step scatters from glass to glass by 0.6 to 1.2 V, depending on the layer, so only the mean of many is a prediction. A state's shares are as the DFT code divides it among the atoms, and another division would give other shares.", "zero_of_the_shifts": "The blank only adds HfO₂ to HfO₂, which should shift nothing, yet its vacuum step lies 0.41 ± 0.05 V from that of the stack with no layer, for an unknown cause. So the zero of these shifts is unsure by about that much, and those from the blank were mostly more negative than the measured ones. This layer's mean shift is negative from the blank and positive from the stack with no layer, so the calculation doesn't show which way it moves a threshold.", "threshold_shift_of_all_cells_V": {"mean": -0.16, "standard_error": 0.068, "cells": 128, "mean_from_the_stack_with_no_layer": 0.25}, "r2SCAN": {"vacuum_step_hafnia_less_silica_eV": -2.411, "slab_gap_eV": 3.207, "highest_filled_state_shares": {"O": 0.95, "Si": 0.0, "Hf": 0.02, "Zr": 0.02, "W": 0.01}, "lowest_empty_state_shares": {"O": 0.37, "Si": 0.01, "Hf": 0.01, "Zr": 0.06, "W": 0.55}, "threshold_shift_V": 1.012, "largest_force_left_eV_per_angstrom": 0.099, "dopants": {"W": {"effective_coordination_number": 4.54, "oxygen_bond_angstrom": 1.831, "share_of_its_oxygens_on_Si": 0.12, "share_of_its_oxygens_on_Hf": 0.23}, "Zr": {"effective_coordination_number": 5.26, "oxygen_bond_angstrom": 2.068, "share_of_its_oxygens_on_Si": 0.1, "share_of_its_oxygens_on_Hf": 0.43}}, "Si_O_Si_bridges": 45, "oxygens_on_one_Si": 6, "O_O_bonds": 0}, "structure_from_the_learned_potentials": {"cell_angstrom": [10.5, 10.5, 32.0], "elements": "O Si O O O Si Si Si Si O O Si O O Si O O Si O O O Si O O O O O Si Si Si O O O O O Si O Si O Si O O O Si Si O O O Si Si O O Si O Si O O O O O O Si O O Si O O O O O O Si Hf O O Hf O Hf O Hf O O Hf O Hf O O O O O Hf Hf Hf O O Hf O O O Hf O Hf O Hf O O O O Hf Hf Hf Hf O Hf O O O Hf O O O O O Hf O Hf O O O O Hf O O O O Hf O O O O O Hf O O O O O O O O O O Zr O O Zr O O O O O W O Zr O O O O Zr W W O O O O O O W O W Zr O O W O Zr", "tags": "000101101000011110101101111000110100010111000001100111101000011001010111222211211122221111112221221122221111221112222112212122111112211121222211111111111111111111111111111111111111111111", "positions_angstrom": [[9.705, 2.914, 5.408], [5.353, 4.503, 6.819], [2.316, 9.972, 5.933], [6.169, 3.677, 10.703], [0.91, 6.389, 7.749], [9.111, 5.857, 12.173], [6.326, 9.526, 14.361], [0.956, 6.766, 6.15], [1.462, 6.921, 11.775], [6.154, 0.969, 8.015], [7.594, 1.298, 5.846], [10.492, 2.656, 8.559], [0.578, 3.699, 7.463], [7.832, 8.675, 10.214], [4.914, 2.672, 10.988], [1.42, 7.182, 10.156], [1.454, 10.296, 10.767], [9.18, 1.547, 6.185], [5.358, 10.106, 10.23], [6.654, 5.392, 6.44], [1.188, 3.473, 11.739], [0.932, 9.648, 12.182], [1.204, 1.643, 8.937], [9.83, 9.321, 11.986], [8.057, 6.139, 13.359], [5.378, 1.532, 12.033], [9.759, 1.77, 12.471], [7.882, 5.614, 7.445], [3.874, 9.891, 6.47], [2.011, 6.292, 8.935], [0.078, 6.458, 12.453], [6.316, 6.325, 10.017], [5.508, 2.968, 6.302], [2.539, 5.755, 12.048], [10.183, 0.298, 5.835], [0.75, 9.684, 6.399], [4.953, 0.424, 5.767], [7.718, 7.149, 9.748], [9.308, 1.839, 7.784], [2.409, 4.37, 11.21], [9.605, 0.092, 9.755], [3.737, 3.563, 11.566], [0.666, 5.363, 5.326], [6.073, 1.426, 6.449], [3.725, 6.947, 6.632], [9.153, 5.271, 6.601], [5.13, 4.514, 8.44], [2.248, 4.814, 9.628], [10.12, 3.066, 11.593], [10.303, 4.247, 6.142], [4.221, 5.457, 6.175], [9.867, 3.123, 9.971], [0.69, 0.142, 9.362], [7.594, 0.291, 11.53], [6.309, 4.759, 9.529], [3.804, 10.355, 8.034], [1.174, 10.349, 13.628], [2.442, 7.147, 5.696], [4.506, 8.368, 6.395], [0.769, 9.697, 8.032], [0.193, 8.203, 5.933], [5.987, 0.071, 11.661], [5.65, 9.553, 12.874], [7.91, 7.113, 8.096], [4.909, 0.551, 8.984], [1.835, 8.332, 12.402], [7.689, 4.542, 8.666], [4.379, 1.93, 9.646], [3.37, 6.848, 8.228], [7.821, 10.077, 14.231], [8.791, 6.353, 10.655], [8.742, 9.848, 10.885], [0.924, 6.552, 26.235], [0.915, 2.55, 24.667], [0.924, 5.075, 24.851], [4.422, 1.298, 26.247], [1.186, 0.886, 20.569], [2.729, 10.15, 21.42], [2.673, 5.401, 26.667], [0.857, 2.268, 22.443], [2.608, 3.664, 22.94], [7.954, 3.952, 21.374], [6.171, 3.961, 25.141], [6.174, 0.149, 26.673], [0.92, 1.294, 26.247], [7.92, 10.328, 24.853], [4.264, 3.517, 20.932], [2.613, 1.139, 22.778], [2.712, 8.943, 23.062], [0.96, 6.063, 21.142], [6.055, 4.884, 21.097], [4.401, 2.284, 22.555], [7.922, 6.55, 26.238], [4.418, 7.798, 24.659], [0.922, 10.33, 24.845], [9.773, 4.891, 21.129], [2.67, 2.591, 26.621], [7.917, 2.551, 24.661], [2.572, 5.459, 19.23], [6.051, 10.15, 21.07], [6.174, 7.841, 26.615], [7.921, 1.299, 26.245], [4.423, 10.326, 24.858], [2.672, 3.959, 25.145], [9.831, 3.644, 23.013], [4.351, 8.91, 21.083], [4.323, 3.876, 17.903], [9.766, 8.95, 22.96], [6.171, 9.213, 25.143], [9.671, 9.215, 25.131], [7.76, 0.601, 17.968], [2.667, 5.024, 21.355], [5.982, 3.716, 22.949], [4.422, 6.546, 26.242], [2.665, 7.844, 26.612], [9.664, 2.595, 26.623], [7.917, 7.801, 24.652], [0.905, 7.524, 22.565], [2.698, 6.438, 22.862], [9.673, 5.406, 26.665], [4.421, 5.074, 24.852], [4.371, 6.068, 21.08], [9.672, 7.846, 26.602], [4.491, 7.506, 22.551], [4.418, 2.547, 24.662], [2.67, 9.212, 25.137], [6.703, 6.728, 19.727], [0.85, 3.478, 20.779], [9.388, 6.482, 22.356], [6.118, 9.001, 22.982], [7.922, 7.845, 22.585], [9.673, 0.151, 26.663], [6.172, 5.399, 26.666], [1.153, 8.888, 21.11], [0.997, 0.582, 17.389], [7.931, 2.407, 22.588], [2.667, 0.149, 26.666], [6.41, 6.505, 22.461], [7.921, 5.078, 24.85], [0.924, 7.8, 24.649], [6.169, 2.592, 26.616], [9.67, 3.963, 25.146], [6.273, 1.198, 22.504], [10.025, 8.657, 19.212], [8.484, 1.219, 16.338], [0.186, 9.096, 15.882], [7.519, 2.87, 14.166], [9.654, 3.205, 18.017], [7.394, 4.512, 16.886], [7.941, 9.141, 17.519], [5.49, 10.47, 15.402], [3.256, 5.939, 16.333], [8.736, 1.36, 14.283], [3.577, 1.311, 18.039], [2.922, 0.063, 15.722], [5.17, 2.325, 19.237], [4.106, 2.573, 15.516], [0.193, 1.598, 15.136], [5.257, 7.266, 17.305], [6.292, 3.887, 19.441], [6.78, 1.17, 19.848], [9.082, 4.845, 17.472], [4.325, 0.951, 20.835], [9.902, 9.962, 20.756], [9.408, 0.82, 19.222], [5.982, 1.552, 17.409], [1.665, 3.397, 17.552], [9.188, 4.242, 12.201], [7.666, 4.696, 14.748], [2.842, 4.734, 17.658], [4.392, 1.148, 16.392], [5.579, 5.368, 14.729], [3.706, 7.468, 14.235], [9.489, 4.743, 15.625], [8.113, 6.804, 17.427], [9.104, 5.308, 19.348], [9.537, 1.214, 22.15], [4.773, 6.802, 15.364], [7.94, 9.261, 21.082], [6.666, 7.758, 18.301], [9.825, 7.996, 17.437], [6.186, 8.028, 15.019], [6.048, 9.296, 19.072], [1.1, 0.122, 15.523], [0.075, 6.159, 17.396], [0.604, 1.92, 18.745]]}, "structure_after_r2SCAN": {"cell_angstrom": [10.5, 10.5, 32.0], "elements": "O Si O O O Si Si Si Si O O Si O O Si O O Si O O O Si O O O O O Si Si Si O O O O O Si O Si O Si O O O Si Si O O O Si Si O O Si O Si O O O O O O Si O O Si O O O O O O Si Hf O O Hf O Hf O Hf O O Hf O Hf O O O O O Hf Hf Hf O O Hf O O O Hf O Hf O Hf O O O O Hf Hf Hf Hf O Hf O O O Hf O O O O O Hf O Hf O O O O Hf O O O O Hf O O O O O Hf O O O O O O O O O O Zr O O Zr O O O O O W O Zr O O O O Zr W W O O O O O O W O W Zr O O W O Zr", "tags": "000101101000011110101101111000110100010111000001100111101000011001010111222211211122221111112221221122221111221112222112212122111112211121222211111111111111111111111111111111111111111111", "positions_angstrom": [[9.705, 2.914, 5.408], [5.353, 4.503, 6.819], [2.316, 9.972, 5.933], [6.159, 3.683, 10.694], [0.91, 6.389, 7.749], [9.182, 5.985, 12.054], [6.509, 9.755, 14.307], [0.956, 6.766, 6.15], [1.536, 6.995, 11.764], [6.154, 0.969, 8.015], [7.594, 1.298, 5.846], [10.492, 2.656, 8.559], [0.578, 3.699, 7.463], [7.868, 8.675, 10.262], [4.902, 2.688, 10.974], [1.475, 7.23, 10.149], [1.522, 10.275, 10.695], [9.18, 1.547, 6.185], [5.374, 10.108, 10.221], [6.654, 5.392, 6.44], [1.178, 3.619, 11.769], [0.987, 9.721, 12.13], [1.204, 1.643, 8.937], [9.88, 9.398, 11.978], [8.058, 6.388, 13.127], [5.387, 1.56, 12.019], [9.768, 1.871, 12.331], [7.882, 5.614, 7.445], [3.874, 9.891, 6.47], [2.011, 6.292, 8.935], [0.15, 6.509, 12.415], [6.386, 6.316, 10.062], [5.508, 2.968, 6.302], [2.627, 5.838, 12.043], [10.183, 0.298, 5.835], [0.75, 9.684, 6.399], [4.953, 0.424, 5.767], [7.761, 7.167, 9.733], [9.308, 1.839, 7.784], [2.44, 4.441, 11.228], [9.635, 0.113, 9.735], [3.727, 3.569, 11.574], [0.666, 5.363, 5.326], [6.073, 1.426, 6.449], [3.725, 6.947, 6.632], [9.153, 5.271, 6.601], [5.13, 4.514, 8.44], [2.256, 4.834, 9.642], [10.132, 3.205, 11.54], [10.303, 4.247, 6.142], [4.221, 5.457, 6.175], [9.894, 3.238, 9.932], [0.712, 0.141, 9.338], [7.629, 0.38, 11.429], [6.315, 4.766, 9.525], [3.804, 10.355, 8.034], [1.293, 10.614, 13.441], [2.442, 7.147, 5.696], [4.506, 8.368, 6.395], [0.769, 9.697, 8.032], [0.193, 8.203, 5.933], [6.036, 0.131, 11.61], [5.797, 9.642, 12.856], [7.91, 7.113, 8.096], [4.909, 0.551, 8.984], [1.853, 8.401, 12.442], [7.689, 4.542, 8.666], [4.367, 1.928, 9.645], [3.37, 6.848, 8.228], [7.995, 10.302, 14.149], [8.944, 6.381, 10.504], [8.775, 9.885, 10.871], [1.05, 7.161, 25.84], [1.041, 3.159, 24.272], [1.05, 5.684, 24.456], [4.548, 1.907, 25.852], [1.279, 1.469, 20.226], [2.857, 10.764, 21.026], [2.799, 6.011, 26.272], [0.966, 2.861, 22.064], [2.735, 4.277, 22.563], [8.064, 4.565, 21.009], [6.297, 4.57, 24.746], [6.3, 0.759, 26.278], [1.046, 1.904, 25.851], [8.046, 10.938, 24.457], [4.395, 4.13, 20.559], [2.737, 1.748, 22.394], [2.862, 9.565, 22.67], [1.082, 6.65, 20.781], [6.172, 5.501, 20.737], [4.52, 2.889, 22.169], [8.048, 7.16, 25.842], [4.544, 8.408, 24.264], [1.048, 10.939, 24.45], [9.899, 5.482, 20.745], [2.796, 3.201, 26.226], [8.043, 3.161, 24.266], [2.641, 6.004, 18.87], [6.165, 10.76, 20.695], [6.3, 8.45, 26.22], [8.047, 1.909, 25.85], [4.549, 10.935, 24.463], [2.798, 4.569, 24.75], [9.953, 4.249, 22.632], [4.479, 9.519, 20.672], [4.38, 4.434, 17.503], [9.887, 9.554, 22.563], [6.297, 9.822, 24.748], [9.797, 9.825, 24.736], [7.81, 1.021, 17.726], [2.798, 5.631, 20.982], [6.101, 4.32, 22.571], [4.548, 7.155, 25.847], [2.791, 8.453, 26.217], [9.79, 3.205, 26.228], [8.043, 8.41, 24.257], [1.02, 8.113, 22.172], [2.82, 7.055, 22.479], [9.799, 6.016, 26.27], [4.547, 5.684, 24.457], [4.49, 6.687, 20.699], [9.798, 8.456, 26.207], [4.601, 8.127, 22.157], [4.544, 3.157, 24.267], [2.796, 9.821, 24.742], [6.883, 7.415, 19.492], [0.965, 4.059, 20.406], [9.5, 7.099, 21.953], [6.23, 9.618, 22.593], [8.024, 8.434, 22.186], [9.799, 0.761, 26.268], [6.298, 6.009, 26.27], [1.31, 9.466, 20.727], [1.188, 1.074, 17.144], [8.045, 3.0, 22.189], [2.793, 0.759, 26.271], [6.504, 7.113, 22.135], [8.047, 5.688, 24.454], [1.05, 8.41, 24.253], [6.295, 3.202, 26.221], [9.796, 4.572, 24.751], [6.376, 1.8, 22.15], [10.069, 9.104, 18.946], [8.698, 1.614, 16.167], [0.316, 9.573, 15.69], [7.469, 3.033, 14.01], [9.666, 3.702, 17.75], [7.405, 4.986, 16.56], [8.06, 9.583, 17.142], [5.68, 10.742, 15.319], [3.231, 6.437, 15.958], [8.804, 1.627, 14.143], [3.761, 1.867, 17.689], [3.092, 0.546, 15.432], [5.317, 2.951, 18.846], [4.34, 2.972, 15.099], [0.358, 2.022, 14.84], [5.265, 7.651, 17.157], [6.394, 4.552, 19.057], [6.922, 1.823, 19.546], [9.114, 5.314, 17.115], [4.45, 1.572, 20.45], [10.029, 10.505, 20.414], [9.498, 1.304, 18.902], [6.164, 2.134, 17.076], [1.703, 3.907, 17.204], [9.177, 4.361, 12.186], [7.652, 4.905, 14.458], [2.868, 5.251, 17.305], [4.581, 1.604, 16.073], [5.614, 5.688, 14.489], [4.011, 7.926, 13.953], [9.51, 4.998, 15.304], [8.143, 7.262, 17.129], [9.228, 5.869, 18.982], [9.651, 1.817, 21.792], [4.897, 7.152, 15.157], [8.04, 9.887, 20.725], [6.76, 8.277, 17.96], [9.894, 8.466, 17.148], [6.422, 8.281, 15.007], [6.232, 9.955, 18.63], [1.258, 0.579, 15.288], [0.088, 6.604, 16.947], [0.65, 2.455, 18.402]]}, "run_times": ["melt and quench of 2 cells with the learned potential PET-MAD, 64 runs (186 atoms): 4,592 to 6,851 s each on 4 vCPUs (AMD EPYC).", "r²SCAN relaxation, 128 runs (186 atoms): 148 to 1,033 s each on 16 vCPUs (AMD EPYC, Intel Xeon).", "HSE06 single point, 4 runs (186 atoms): 611 to 1,264 s each on 16 vCPUs (AMD EPYC, Intel Xeon)."]}